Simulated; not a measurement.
{"formula": "K2AgPbBr5", "space_group": "Cmc2_1", "property": "orbital make-up of the electronic states", "method": {"name": "r²SCAN+rVV10, with Löwdin's projections of the states", "program": "our DFT code", "known_error": "In our tests on 61 crystals, our DFT code and VASP agreed within 0.05 eV on a centre and 1 point on a share nine times in ten, but another choice of orbitals often changes a share by 10 to 60% of itself, and typically moves a centre by 0.1 eV, or by 0.3 for an early metal's d and 0.7 for a metal's p."}, "notes": ["Our DFT code projects the states on free atoms' orbitals, made orthogonal by Löwdin's method, and our own script averages over energy, so counts and shares are approximate.", "A shell's centre is the mean energy of the middle 80% of its filled states, over all its element's atoms, and its marks are the means around their 10% and 90% points. Its count includes its share of the bonds, so a formally empty shell has one too.", "Energies are from the valence-band top, and states are counted down to −12 eV, or −17 for K 3p, Pb 6s, Pb 6p and Br 4p. A shell may have gaps between its marks, so its centre is a mean and needn't be a level. Weight in a distant band can pull a mark far out, and the centre too.", "The shares of the highest filled and the lowest empty state are means over any states that are degenerate with them. Those within 0.3 eV can differ, since a flatter band nearby can outweigh that state.", "The rest of the states lies in shells that aren't named, such as most elements' outer s, or in no orbital, as between the atoms. Most metals' empty p shells aren't projected on, so their neighbours' counts and shares take in part of that weight.", "These states are calculated without spin–orbit coupling, which would split Br 4p and Pb 6p.", "The remaining notes are on the crystal's structure and ground state.", "r²SCAN+rVV10 puts Cu's and Ag's filled d levels too high, so such a compound's gap is typically 1 to 2 eV too narrow, and can close.", "With spin–orbit coupling a gap in r²SCAN+rVV10 is usually too narrow, so it needn't be nearer the real one than the gap without."], "values": {"filled_shells": {"K 3p": {"electrons_per_atom": 6.0, "centre_eV": -12.74, "lower_mark_eV": -12.8, "upper_mark_eV": -12.6}, "Ag 4d": {"electrons_per_atom": 9.9, "centre_eV": -2.14, "lower_mark_eV": -3.5, "upper_mark_eV": -0.6}, "Pb 6s": {"electrons_per_atom": 2.0, "centre_eV": -6.91, "lower_mark_eV": -8.1, "upper_mark_eV": -1.0}, "Pb 6p": {"electrons_per_atom": 1.4, "centre_eV": null, "lower_mark_eV": null, "upper_mark_eV": -2.0}, "Br 4p": {"electrons_per_atom": 5.6, "centre_eV": -2.08, "lower_mark_eV": -3.5, "upper_mark_eV": -0.8}}, "shares_within_0.3_eV_of_the_valence_band_top_percent": {"Br 4p": 61, "Ag 4d": 36, "Pb 6s": 1, "the rest": 2}, "shares_within_0.3_eV_of_the_conduction_band_bottom_percent": {"Pb 6p": 74, "Br 4p": 10, "the rest": 16}, "shares_of_the_highest_filled_state_percent": {"Br 4p": 61, "Ag 4d": 38, "the rest": 1}, "shares_of_the_lowest_empty_state_percent": {"Pb 6p": 77, "Br 4p": 7, "the rest": 16}}, "structure": {"cell": {"a": 4.431, "b": 18.84, "c": 13.615}, "sites": [["K", "4a", 0, 0.1097, 0], ["K", "4a", 0, 0.1254, 0.3774], ["Ag", "4a", 0, 0.4801, 0.2314], ["Pb", "4a", 0, 0.2062, 0.6781], ["Br", "4a", 0, 0.0494, 0.6329], ["Br", "4a", 0, 0.2869, 0.0253], ["Br", "4a", 0, 0.3049, 0.3308], ["Br", "4a", 0, 0.3647, 0.6856], ["Br", "4a", 0, 0.4972, 0.9194]], "relaxed_in": "r²SCAN+rVV10", "starting_structure": "a calculated one from the Alexandria database"}, "ground_state": {"method": "r²SCAN+rVV10", "program": "our DFT code", "energy_above_hull_meV_per_atom": 7, "magnetic_order": "none"}, "notes_on_the_results": {"notes": ["Part of Pb 6p lies far down, among the s bands, which pull its lower mark down to −14.4 eV, and can pull its centre too, which comes out at −4.19 eV, so neither is given as a value.", "The highest energy at which K 3p holds most of the states is −12.56 eV, and the next band begins 4.80 eV above that."]}, "run_times": {"this_property": ["Our DFT code, r²SCAN+rVV10 single point with density of states (18 atoms, 108 k-points, 676-point k-mesh for the density of states): 2.6 min on 16 vCPUs (Intel Xeon)."]}}